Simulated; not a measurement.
{"formula": "Zn2MnTaO6", "space_group": "P1", "property": "surface energy and band edges", "of": {"face": "(1 0 0)", "terminations": ["O, with Mn at 0.47 Å beneath it as cut", "O, with Zn at 0.20 Å beneath it as cut"]}, "method": {"name": "r²SCAN+U (U = 1.7 eV on Mn) on a slab", "program": "dft"}, "notes": ["The slab's two sides differ, so its energy and stress are their means, and any pair of numbers is in the order of the terminations.", "With a U, the d or f electrons at a face may have several states, and no other was sought.", "The slab is bare and stoichiometric. A learned potential (PET-OMat) chose its cut.", "The values leave out spin–orbit coupling.", "The remaining notes are on the crystal's structure and ground state.", "In our tests on oxides, the gap in r²SCAN with a U missed measured ones by 0.5 eV on average, and was about as often too wide as too narrow.", "r²SCAN+U can choose the wrong magnetic order, or give one to a crystal that really has none."], "caution": "Some of these results are doubtful; see the notes after them.", "values": {"mean_surface_energy_J_per_m2": null, "ionisation_energy_eV": null, "electron_affinity_eV": null}, "structure": {"cell": {"a": 5.063, "b": 5.193, "c": 5.382, "alpha": 63.14, "beta": 89.75, "gamma": 61.9}, "sites": [["Zn", "1a", 0, 0, 0], ["Zn", "1a", 0.499, 0.017, 0.459], ["Mn", "1a", 0.7733, 0.4603, 0.3181], ["Ta", "1a", 0.2698, 0.4644, 0.8115], ["O", "1a", 0.0275, 0.5798, 0.0883], ["O", "1a", 0.1905, 0.9177, 0.6325], ["O", "1a", 0.3734, 0.9916, 0.0978], ["O", "1a", 0.5442, 0.3076, 0.587], ["O", "1a", 0.6637, 0.2978, 0.1038], ["O", "1a", 0.8992, 0.5745, 0.58]], "relaxed_in": "r²SCAN+U (U = 1.7 eV on Mn)", "starting_structure": "a calculated one from the Alexandria database", "slab": {"atoms": 100, "thickness_A": 21.5, "surface_cell": {"a": 5.38, "b": 9.29, "gamma": 85.7}}}, "ground_state": {"method": "r²SCAN+U", "program": "dft", "energy_above_hull_meV_per_atom": 56, "magnetic_order": "antiferromagnetic"}, "notes_on_the_results": {"notes": ["As cut, the slab has an electric field inside, from a polar cut or from charge that passes between its sides, and it wasn't relaxed. Another termination of this face needn't have one. Such a field tilts a slab's levels, and makes its energy depend on its thickness. So its figures are unreliable, and none is given as a value.", "The cut breaks 8.0 Mn–O (1.97 to 2.22 Å), 8.0 Zn–O (2.02 to 2.26 Å) and 4.0 Ta–O (2.09 Å) bonds per nm², besides 4.0 Zn–O (2.49 Å) contacts, for the two new faces together."], "on_the_method": {"known_error": "None applies, since it gives no value."}}, "run_times": {"this_property": ["The learned potential PET-OMat, first guess at the structure, which DFT may not use (20 atoms): 13 s on 4 vCPUs (AMD EPYC).", "The learned potential PET-OMat, screening and relaxations of candidate slabs, 6 runs: from 79 s (at most 96 atoms, 1 face) to 8.3 min (at most 96 atoms, 13 faces) on 16 vCPUs, summing to 17 min.", "r²SCAN+U single point, 22 runs (spin-polarised): from 11 s (20 atoms, 72 k-points) to 41 min (100 atoms, 66 k-points, cell with vacuum) on 16 vCPUs, summing to 2.5 h.", "r²SCAN+U relaxation in a fixed cell, 2 runs (spin-polarised): 47 s (20 atoms, 72 k-points, 6 steps) and 10 min (60 atoms, 8 k-points, cell with vacuum, 14 steps) on 16 vCPUs (Intel Xeon).", "r²SCAN+U single point with band energies (20 atoms, 32 k-points, bands at 1 k-point, spin-polarised): 46 s on 4 vCPUs (Intel Xeon).", "HSE06 single point with band energies (20 atoms, 32 k-points, bands at 2 k-points, spin-polarised): 63 s on 16 vCPUs (AMD EPYC).", "Together these used 47 vCPU-hours.", "These runs were for 5 cuts of its faces together."]}}